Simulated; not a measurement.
{"formula": "ScFe2B2", "space_group": "I4/mmm", "property": "electric field gradients and quadrupole couplings", "method": {"name": "r²SCAN", "program": "dft", "known_error": "In our tests on 74 crystals, none a known magnet or with a U, 83 quadrupole couplings lay typically 10% from the measured ones, but small ones can be far off, and in four salts with nearly degenerate d orbitals Fe's Mössbauer splittings were mostly 1.6 to 3 times too large."}, "notes": ["The gradients are for atoms at rest. Vzz is the tensor's principal value of largest size. A coupling is the size of eQVzz/h, for the isotope's tabulated quadrupole moment Q (Stone, IAEA, INDC(NDS)-0833, 2021).", "The gradients are those of the magnetic state, whose order, uneven filling of the orbitals or slight distortion can give a site a gradient or an asymmetry that the structure's symmetry forbids. Where it makes a site's atoms differ, the largest is given. An NQR line leaves out the hyperfine field of that order, which would split it.", "The remaining notes are on the crystal's structure and ground state.", "r²SCAN puts the magnetic metals Cr, Fe and Co too low in energy beside many of their compounds, so one that has been made can seem unstable, most of all where that element is among its competing phases.", "r²SCAN can give a metal moments that are too large, or that the real one lacks, and can choose the wrong order."], "caution": "Some of these results are doubtful; see the notes after them.", "structure": {"cell": {"a": 3.377, "c": 9.128}, "sites": [["Sc", "2a", 0, 0, 0], ["Fe", "4d", 0, 0.5, 0.25], ["B", "4e", 0, 0, 0.3994]], "relaxed_in": "r²SCAN", "starting_structure": "a calculated one from the Open Quantum Materials Database"}, "values": {"sites": {"Sc": {"Vzz_1e21_V_per_m2": -2.5, "asymmetry": 0.0, "isotope": "45Sc", "quadrupole_coupling_size_MHz": 13.3, "highest_NQR_line_MHz": 2.84}, "Fe": {"Vzz_1e21_V_per_m2": -0.73, "asymmetry": 0.0}, "B": {"Vzz_1e21_V_per_m2": -0.35, "asymmetry": 0.0, "Vzz_axis": "along c (towards a neighbouring B)", "isotope": "11B", "quadrupole_coupling_size_MHz": 0.346, "highest_NQR_line_MHz": 0.173}}}, "ground_state": {"method": "r²SCAN", "program": "dft", "energy_above_hull_meV_per_atom": 61, "magnetic_order": "ferromagnetic", "kind_of_order_is_decided_in_this_method": false}, "notes_on_the_results": {"notes": ["By Löwdin's projections, B's p orbital along the axis of Vzz holds 0.96 electrons, and the two across it 0.95 each on average. These counts move charge from anions to cations, so they compare only between sites with like neighbours, and to about 0.03 electron. In our tests an imbalance of under 0.2 electron followed the gradient poorly.", "At Sc and Fe, a coarser mesh of k-points may change the gradient by up to a quarter, or by 0.04 × 10²¹ V/m² where it is small.", "The remaining notes are on the crystal's structure and ground state.", "The magnetic order is undecided, since the lowest states are too close to rank with confidence."]}, "run_times": {"this_property": ["r²SCAN single point with electric field gradients (5 atoms, 7,776 k-points, spin-polarised): 30 s on 16 vCPUs (Intel Xeon).", "r²SCAN single point with electric field gradients (5 atoms, 4,000 k-points, spin-polarised): 70 s on 4 vCPUs (Intel Xeon).", "r²SCAN single point (5 atoms, 1,728 k-points, spin-polarised): 47 s on 4 vCPUs (Intel Xeon).", "Together these used 16 vCPU-minutes."]}}